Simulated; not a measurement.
{"formula": "Sc2AlCrO6", "space_group": "R3", "property": "altermagnetism and spin splitting", "method": {"name": "r²SCAN+U (U = 1 eV on Cr)", "program": "dft", "known_error": "Its classing of a given order agreed with a second analysis for all 137 antiferromagnets in our tests, so it is as sure as the calculated order and structure."}, "notes": ["The remaining notes are on the crystal's structure and ground state.", "In our tests on oxides, the gap in r²SCAN with a U missed measured ones by 0.5 eV on average, and was about as often too wide as too narrow.", "r²SCAN+U can choose the wrong magnetic order, or give one to a crystal that really has none."], "structure": {"cell": {"a": 5.119, "c": 13.447}, "sites": [["Sc", "3a", 0, 0, 0], ["Sc", "3a", 0, 0, 0.4986], ["Al", "3a", 0, 0, 0.2126], ["Cr", "3a", 0, 0, 0.7104], ["O", "9b", 0.0508, 0.3423, 0.281], ["O", "9b", 0.0583, 0.6999, 0.7842]], "relaxed_in": "r²SCAN+U (U = 1 eV on Cr)", "starting_structure": "a calculated one from the Alexandria database"}, "values": {"is_altermagnet": false, "largest_spin_moment_within_a_sphere_μB": 2.4}, "ground_state": {"method": "r²SCAN+U", "program": "dft", "energy_above_hull_meV_per_atom": 52, "magnetic_order": "antiferromagnetic"}, "notes_on_the_results": {"notes": ["In the calculated order, spins are parallel out to 5.12 Å, and opposed in all of the Cr–Cr pairs at 5.37 Å and in all at 7.42 Å. The real crystal's pattern can be another.", "It isn't an altermagnet, since a translation takes one spin's atoms to the other's, which makes the two spins' bands the same at every k-point. None of the orders that were searched is one."]}}